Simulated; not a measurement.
{"formula": "TbMn2", "space_group": "Cmcm", "property": "electric field gradients and quadrupole couplings", "method": {"name": "r²SCAN", "program": "our DFT code", "known_error": "In our tests on 74 crystals, none a known magnet or with a U, 83 quadrupole couplings lay typically 10% from the measured ones, but small ones can be far off, and in four salts with nearly degenerate d orbitals Fe's Mössbauer splittings were mostly 1.6 to 3 times too large."}, "notes": ["The gradients are for atoms at rest. Vzz is the tensor's principal value of largest size. A coupling is the size of eQVzz/h, for the isotope's tabulated quadrupole moment Q (Stone, IAEA, INDC(NDS)-0833, 2021). A site's number counts its element's sites in the structure's order.", "The gradients are those of the magnetic state, whose order, uneven filling of the orbitals or slight distortion can give a site a gradient or an asymmetry that the structure's symmetry forbids. Where it makes a site's atoms differ, the largest is given. An NQR line leaves out the hyperfine field of that order, which would split it.", "In our tests on five metals of lanthanides with 4f in the core, each relaxed in both codes, our DFT code's and VASP's gradients at atoms other than the lanthanide and Pt differed by up to a quarter, and small ones and their asymmetries by more.", "Any hyperfine field from the 4f moments of Tb is left out.", "The remaining notes are on the crystal's structure and ground state.", "Tb is calculated as trivalent, with its 4f electrons held in the core, so their moment and levels are left out. Its PAW file is pslibrary's, regenerated with an added f projector that was set by agreement with VASP.", "A non-collinear magnetic order, of which none was calculated, may be lower.", "r²SCAN can give a metal moments that are too large, or that the real one lacks, and can choose the wrong order.", "r²SCAN's large moments on Mn made several metals' volumes over 5% too large in our tests."], "values": {"sites": {"Tb": {"Vzz_1e21_V_per_m2": null}, "Mn1": {"Vzz_1e21_V_per_m2": -2.15, "asymmetry": 0.62, "Vzz_axis": "along c", "isotope": "55Mn", "quadrupole_coupling_size_MHz": 17.1, "highest_NQR_line_MHz": 4.83}, "Mn2": {"Vzz_1e21_V_per_m2": -1.73, "asymmetry": 0.31, "Vzz_axis": "along b", "isotope": "55Mn", "quadrupole_coupling_size_MHz": 13.8, "highest_NQR_line_MHz": 4.06}, "Mn3": {"Vzz_1e21_V_per_m2": -1.1, "asymmetry": 0.44, "Vzz_axis": "towards a neighbouring Mn", "isotope": "55Mn", "quadrupole_coupling_size_MHz": 8.75, "highest_NQR_line_MHz": 2.54}}}, "structure": {"cell": {"a": 5.555, "b": 9.447, "c": 8.986}, "sites": [["Tb", "8f", 0, 0.33, 0.0632], ["Mn", "4a", 0, 0, 0], ["Mn", "4c", 0, 0.8185, 0.25], ["Mn", "8g", 0.2475, 0.0712, 0.25]], "relaxed_in": "r²SCAN", "starting_structure": "a calculated one from the Materials Project"}, "ground_state": {"method": "r²SCAN", "program": "our DFT code", "energy_above_hull_meV_per_atom": 10, "magnetic_order_without_4f_moments": "ferrimagnetic"}, "notes_on_the_results": {"notes": ["In 10²¹ V/m², Vzz comes out as −2.65 (asymmetry 0.53) at Tb. That isn't given as a value, since the 4f electrons are frozen as a round shell, which leaves out their own gradient.", "By Löwdin's projections, Mn1's d orbitals hold 5.54 electrons, and dxy + dx²−y² − (dxz + dyz)/2 − dz² is −0.04, with z along the axis of Vzz; Mn2's d orbitals hold 5.53 electrons, and dxy + dx²−y² − (dxz + dyz)/2 − dz² is −0.03, with z along the axis of Vzz; Mn3's d orbitals hold 5.54 electrons, and dxy + dx²−y² − (dxz + dyz)/2 − dz² is −0.01, with z along the axis of Vzz. These counts move charge from anions to cations, so they compare only between sites with like neighbours, and to about 0.03 electron. A positive imbalance makes Vzz more positive, but uneven p orbitals, which aren't counted, often outweigh it.", "The remaining notes are on the crystal's structure and ground state.", "The crystal's relaxation began in space group P6_3/mmc with 12 atoms in the primitive cell, and didn't keep that symmetry.", "The crystal lies 10 meV per atom above another structure of this formula, a measured one (COD 1539314) in space group Fd-3m.", "Its opposed Mn moments are equal, as in an antiferromagnet, and it counts as ferrimagnetic only because no symmetry relates their sites."]}, "run_times": {"this_property": ["Our DFT code, r²SCAN single point with electric field gradients, 2 runs (12 atoms, spin-polarised): 35 s (384 k-points) and 69 s (864 k-points) on 16 vCPUs (AMD EPYC).", "Our DFT code, r²SCAN single point (12 atoms, 384 k-points, spin-polarised): 61 s on 16 vCPUs (AMD EPYC).", "Together these used 44 vCPU-minutes."]}}